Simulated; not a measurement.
{"formula": "RhGa2", "space_group": "Pnma", "property": "orbital make-up of the electronic states", "method": {"name": "r²SCAN, with Löwdin's projections of the states", "program": "our DFT code", "known_error": "In our tests on 61 crystals, our DFT code and VASP agreed within 0.05 eV on a centre and 1 point on a share nine times in ten, but another choice of orbitals often changes a share by 10 to 60% of itself, and typically moves a centre by 0.1 eV, or by 0.3 for an early metal's d and 0.7 for a metal's p."}, "notes": ["Our DFT code projects the states on free atoms' orbitals, made orthogonal by Löwdin's method, and our own script averages over energy, so counts and shares are approximate.", "A shell's centre is the mean energy of the middle 80% of its filled states, over all its element's atoms, and its marks are the means around their 10% and 90% points. Its count includes its share of the bonds, so a formally empty shell has one too.", "Energies are from the Fermi level, and states are counted down to −12 eV, or −17 for Ga 4s and Ga 4p. A shell may have gaps between its marks, so its centre is a mean and needn't be a level. Weight in a distant band can pull a mark far out, and the centre too.", "Densities of states are of both spins, and are converged to about 5%, except beside narrow peaks and in dips. Those at the Fermi level are averaged over about 0.1 eV, so beside a steep edge they take in its tail.", "The rest of the states lies in shells that aren't named, such as most elements' outer s, or in no orbital, as between the atoms. Most metals' empty p shells aren't projected on, so their neighbours' counts and shares take in part of that weight."], "values": {"filled_shells": {"Rh 4d": {"electrons_per_atom": 8.4, "centre_eV": -2.85, "lower_mark_eV": -5.1, "upper_mark_eV": -1.3}, "Ga 4s": {"electrons_per_atom": 1.0, "centre_eV": -6.82, "lower_mark_eV": -10.1, "upper_mark_eV": -2.2}, "Ga 4p": {"electrons_per_atom": 2.0, "centre_eV": -4.15, "lower_mark_eV": -8.8, "upper_mark_eV": -0.9}}, "states_at_the_fermi_level_per_eV_per_atom": 0.18, "mean_states_per_eV_per_atom_in_ranges_from_the_fermi_level": {"−1.5 to 0 eV": 0.46, "−0.3 to 0 eV": 0.2, "0 to 0.3 eV": 0.17, "0 to 1.5 eV": 0.24}, "shares_at_the_fermi_level_percent": {"Ga 4p": 44, "Rh 4d": 43, "Ga 4s": 10, "the rest": 3}, "states_at_the_fermi_level_per_eV_per_atom_of_its_element": {"Rh 4d": 0.23, "Ga 4s": 0.026, "Ga 4p": 0.12}}, "structure": {"cell": {"a": 5.661, "b": 3.739, "c": 8.453}, "sites": [["Rh", "4c", 0.2377, 0.25, 0.1729], ["Ga", "4c", 0.341, 0.25, 0.4658], ["Ga", "4c", 0.4495, 0.25, 0.844]], "relaxed_in": "r²SCAN", "starting_structure": "a calculated one from the Open Quantum Materials Database"}, "ground_state": {"method": "r²SCAN", "program": "our DFT code", "energy_above_hull_meV_per_atom": 0, "magnetic_order": "none"}, "notes_on_the_results": {"notes": ["Within 1.5 eV of the Fermi level the density of states, per eV and atom and averaged over about 0.1 eV, is highest (0.95) at the lower end of that range. Within 1.5 eV of the Fermi level it is lowest (0.17) at +0.15 eV."]}, "run_times": {"this_property": ["Our DFT code, r²SCAN single point with density of states (12 atoms, 350 k-points, 1,728-point k-mesh for the density of states): 39 s on 16 vCPUs (AMD EPYC)."]}}